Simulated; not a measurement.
{"material": "amorphous SiO₂/largely crystalline HfO₂ with an oxide layer of 75% Po and 25% Ga", "family": "dipole layers between amorphous silica and largely crystalline hafnia", "design": {"dopant": "Po", "codopant": "Ga", "share": 25}, "added_cations_1e14_per_cm2": {"Ga": 1.81, "Po": 5.44}, "method": "Learned potentials made this structure. NEP89 quenched the two films, and PET-MAD relaxed them, and then, with every mass set to 25 u, melted the middle of the stack at 5000 K, held it at 3200 K for 4.5 ps, cooled it to 1400 K in 9 ps and then to 100 K, and relaxed it. r²SCAN at 500 eV (PAW, Γ point, dipole correction) then relaxed it for up to 12 steps, towards 0.12 eV/Å. Atoms tagged 0 stayed where the potentials put them, and those tagged 2 moved as one body. The undoped stacks' and crystalline oxides' values were calculated beforehand in the DFT code, with the same PAW files. A threshold shift is the vacuum step of a blank, which is the same stack with a layer of HfO₂, less this stack's.", "check_against_measurements": "This method missed its check: for six elements, differences between mean shifts were 0.32 V off, where 0.25 was allowed and predicting no change gives 0.44. That supports a large change's direction, and not its size. The other quantities are unchecked. No measured shift was compared for Ga. No measured shift was compared for Po.", "limits": "There is no silicon channel, gate metal or fixed charge, and the layer was put at the interface by hand. The potentials have no explicit long-range electrostatics. PET-MAD's energies favour large dipoles more than r²SCAN's do, so it probably exaggerates differences between layers. The slab's free faces can set its gap. The melt's height is fixed by an assumed volume for each oxide, which the added thickness mostly repeats.", "note": "This is one small glass. Its step scatters from glass to glass by 0.6 to 1.2 V, depending on the layer, so only the mean of many is a prediction. A state's shares are as the DFT code divides it among the atoms, and another division would give other shares.", "zero_of_the_shifts": "The blank only adds HfO₂ to HfO₂, which should shift nothing, yet its vacuum step lies 0.26 ± 0.05 V from that of the stack with no layer, for an unknown cause. So the zero of these shifts is unsure by about that much, and those from the blank were mostly more negative than the measured ones.", "threshold_shift_of_all_cells_V": {"mean": -0.705, "standard_error": 0.066, "cells": 123, "mean_from_the_stack_with_no_layer": -0.446}, "r2SCAN": {"vacuum_step_hafnia_less_silica_eV": 0.033, "slab_gap_eV": 2.256, "highest_filled_state_shares": {"O": 0.95, "Si": 0.0, "Hf": 0.05, "Po": 0.0, "Ga": 0.0}, "lowest_empty_state_shares": {"O": 0.49, "Si": 0.01, "Hf": 0.03, "Po": 0.46, "Ga": 0.02}, "threshold_shift_V": -1.65, "largest_force_left_eV_per_angstrom": 0.441, "dopants": {"Ga": {"effective_coordination_number": 3.91, "oxygen_bond_angstrom": 1.868, "share_of_its_oxygens_on_Si": 0.25, "share_of_its_oxygens_on_Hf": 0.62}, "Po": {"effective_coordination_number": 3.96, "oxygen_bond_angstrom": 2.113, "share_of_its_oxygens_on_Si": 0.14, "share_of_its_oxygens_on_Hf": 0.76}}, "Si_O_Si_bridges": 45, "oxygens_on_one_Si": 6, "O_O_bonds": 0}, "structure_from_the_learned_potentials": {"cell_angstrom": [10.5, 10.5, 29.0], "elements": "O O O O Si O Si O O O O O Si O O Si Si Si O Si Si O O O Si O Si O O Si O O O Si O O O O O Si Si O O Si O O O O O Si Si O O O O O O Si Si O Si O O O Si Si O O Si O O Si O O Hf Hf O O O O O O O O O Hf Hf O Hf O Hf Hf Hf Hf O O Hf O Hf O O O O O O O O Hf Hf O Hf Hf Hf O O O Hf O O O O O O Hf O Hf O O O O O O Hf Hf O O O Hf O O O O Hf Hf O Po O O Ga O O O O Po Ga O Po O Po O O O Po O O O Po", "tags": "10110000110111101011100100001110110111110001000101110100000011100101001011211212112221121211122221221211121222221122222121121111121221211112221211111111111111111111111", "positions_angstrom": [[2.646, 7.517, 10.135], [8.443, 6.073, 7.673], [8.031, 1.581, 14.685], [4.599, 9.25, 10.708], [9.724, 2.888, 8.154], [2.887, 0.908, 7.858], [4.263, 3.494, 6.826], [10.034, 6.24, 5.663], [0.677, 9.279, 9.996], [9.054, 2.37, 12.27], [4.219, 4.968, 6.16], [10.232, 6.282, 10.197], [3.658, 1.78, 9.07], [4.947, 6.246, 10.156], [1.119, 5.974, 12.496], [7.697, 0.242, 5.684], [3.094, 3.717, 11.292], [8.454, 5.959, 6.04], [9.118, 5.174, 12.359], [0.075, 5.302, 11.484], [5.012, 5.922, 11.739], [3.634, 6.554, 8.021], [2.22, 6.694, 5.857], [0.625, 1.024, 11.329], [1.938, 1.7, 6.772], [7.77, 4.581, 5.449], [6.352, 8.117, 5.943], [4.83, 7.526, 5.799], [7.826, 5.62, 10.117], [5.631, 10.493, 10.522], [4.479, 4.412, 11.898], [3.028, 2.708, 6.07], [8.913, 8.717, 8.754], [9.12, 5.667, 9.104], [8.655, 2.882, 6.967], [9.433, 2.042, 9.543], [4.043, 7.225, 12.31], [0.35, 3.739, 11.085], [3.067, 2.276, 10.51], [10.086, 2.277, 11.048], [7.491, 9.409, 8.327], [9.236, 10.458, 5.24], [0.541, 7.594, 7.758], [0.819, 9.93, 11.462], [6.641, 9.567, 5.211], [3.904, 3.24, 8.419], [10.012, 4.357, 8.789], [6.91, 9.867, 9.756], [6.643, 8.289, 7.526], [3.425, 6.21, 9.557], [7.931, 6.094, 11.678], [2.304, 9.379, 11.979], [7.672, 0.173, 7.318], [10.269, 9.346, 12.544], [0.144, 10.117, 7.525], [0.609, 8.67, 5.356], [5.844, 3.1, 6.655], [0.024, 8.908, 8.606], [0.727, 7.261, 6.157], [7.322, 1.73, 5.132], [8.861, 8.662, 12.98], [2.67, 4.9, 10.174], [3.294, 7.89, 16.461], [1.306, 0.767, 5.6], [0.179, 10.134, 5.895], [3.392, 8.388, 11.248], [0.671, 2.4, 7.573], [6.481, 5.978, 12.378], [3.73, 6.478, 6.424], [7.495, 7.1, 5.397], [4.996, 0.972, 9.392], [7.357, 3.101, 6.038], [0.829, 8.684, 16.305], [5.025, 5.339, 20.211], [7.317, 7.121, 23.44], [1.554, 5.49, 19.211], [9.248, 6.449, 16.973], [8.464, 1.871, 23.868], [4.692, 1.894, 20.146], [8.791, 3.623, 22.055], [1.613, 5.346, 17.116], [1.802, 1.709, 17.43], [3.214, 5.368, 23.866], [0.817, 3.618, 21.862], [0.778, 8.871, 23.821], [8.925, 10.419, 19.267], [6.878, 8.541, 17.23], [8.466, 8.869, 23.868], [9.194, 3.646, 19.265], [6.065, 3.623, 21.856], [2.09, 8.539, 18.019], [0.729, 3.384, 16.697], [5.087, 0.105, 19.141], [7.317, 3.621, 23.442], [3.22, 8.875, 23.864], [6.024, 8.873, 23.809], [4.656, 8.873, 22.335], [10.439, 2.042, 15.275], [9.908, 8.872, 22.346], [3.219, 1.872, 23.864], [3.185, 6.845, 18.889], [3.536, 3.621, 22.047], [7.44, 2.723, 19.455], [0.798, 3.616, 18.81], [8.857, 8.871, 17.786], [3.54, 7.122, 22.055], [9.896, 1.682, 20.104], [4.656, 1.873, 22.335], [7.32, 0.12, 23.441], [0.775, 1.873, 23.823], [9.908, 1.872, 22.347], [2.07, 3.62, 23.445], [5.675, 3.552, 19.515], [7.991, 5.249, 18.845], [8.789, 7.124, 22.05], [6.019, 5.372, 23.812], [2.07, 7.121, 23.446], [6.066, 7.12, 21.854], [0.818, 7.124, 21.861], [7.002, 10.314, 18.884], [3.539, 0.124, 22.048], [3.527, 3.898, 18.46], [7.203, 9.961, 15.798], [2.074, 0.121, 23.447], [9.183, 1.114, 17.574], [5.21, 7.281, 19.639], [5.838, 4.192, 17.444], [9.326, 3.763, 17.213], [6.568, 6.743, 16.425], [0.772, 5.376, 23.813], [7.723, 9.785, 13.095], [8.462, 5.374, 23.865], [4.653, 5.371, 22.337], [9.206, 3.236, 14.079], [6.024, 1.874, 23.808], [4.994, 9.05, 14.391], [10.115, 5.428, 20.128], [7.562, 5.055, 16.768], [5.089, 8.714, 18.009], [8.792, 0.121, 22.056], [0.818, 0.12, 21.866], [6.067, 0.121, 21.855], [9.095, 7.124, 19.114], [9.904, 5.375, 22.341], [5.849, 0.723, 11.931], [3.872, 5.237, 16.807], [8.397, 7.628, 11.844], [2.341, 3.438, 12.684], [1.931, 4.82, 13.746], [7.91, 4.414, 14.913], [4.919, 1.232, 17.467], [9.393, 8.749, 20.294], [3.007, 10.176, 18.819], [1.567, 1.116, 19.542], [3.563, 2.313, 17.245], [0.69, 7.253, 18.735], [6.279, 0.331, 14.037], [7.089, 7.534, 19.102], [0.034, 6.969, 15.541], [4.646, 8.973, 20.366], [0.42, 4.4, 14.78], [3.154, 3.496, 15.854], [9.298, 0.272, 15.811], [0.574, 10.051, 18.803], [3.16, 5.955, 14.593], [9.074, 7.974, 14.443], [3.222, 8.103, 14.487]]}, "structure_after_r2SCAN": {"cell_angstrom": [10.5, 10.5, 29.0], "elements": "O O O O Si O Si O O O O O Si O O Si Si Si O Si Si O O O Si O Si O O Si O O O Si O O O O O Si Si O O Si O O O O O Si Si O O O O O O Si Si O Si O O O Si Si O O Si O O Si O O Hf Hf O O O O O O O O O Hf Hf O Hf O Hf Hf Hf Hf O O Hf O Hf O O O O O O O O Hf Hf O Hf Hf Hf O O O Hf O O O O O O Hf O Hf O O O O O O Hf Hf O O O Hf O O O O Hf Hf O Po O O Ga O O O O Po Ga O Po O Po O O O Po O O O Po", "tags": "10110000110111101011100100001110110111110001000101110100000011100101001011211212112221121211122221221211121222221122222121121111121221211112221211111111111111111111111", "positions_angstrom": [[2.582, 7.474, 10.125], [8.443, 6.073, 7.673], [7.592, 1.524, 14.563], [4.503, 9.246, 10.654], [9.724, 2.888, 8.154], [2.887, 0.908, 7.858], [4.263, 3.494, 6.826], [10.034, 6.24, 5.663], [0.677, 9.294, 9.986], [8.865, 2.324, 12.203], [4.219, 4.968, 6.16], [10.164, 6.25, 10.244], [3.64, 1.784, 9.064], [4.873, 6.18, 10.164], [1.042, 5.86, 12.573], [7.697, 0.242, 5.684], [2.993, 3.686, 11.312], [8.454, 5.959, 6.04], [8.991, 5.171, 12.366], [-0.023, 5.265, 11.542], [4.911, 5.89, 11.754], [3.634, 6.554, 8.021], [2.22, 6.694, 5.857], [0.511, 0.996, 11.381], [1.938, 1.7, 6.772], [7.77, 4.581, 5.449], [6.352, 8.117, 5.943], [4.83, 7.526, 5.799], [7.764, 5.537, 10.077], [5.567, 10.469, 10.464], [4.361, 4.39, 11.943], [3.028, 2.708, 6.07], [8.912, 8.727, 8.762], [9.088, 5.64, 9.112], [8.655, 2.882, 6.967], [9.405, 2.023, 9.52], [3.981, 7.222, 12.29], [0.236, 3.703, 11.128], [3.027, 2.254, 10.499], [9.977, 2.245, 11.055], [7.491, 9.409, 8.327], [9.236, 10.458, 5.24], [0.541, 7.594, 7.758], [0.733, 9.902, 11.476], [6.641, 9.567, 5.211], [3.904, 3.24, 8.419], [10.012, 4.357, 8.789], [6.865, 9.835, 9.744], [6.643, 8.289, 7.526], [3.363, 6.167, 9.544], [7.822, 6.062, 11.624], [2.225, 9.347, 11.986], [7.672, 0.173, 7.318], [10.147, 9.267, 12.49], [0.144, 10.117, 7.525], [0.609, 8.67, 5.356], [5.844, 3.1, 6.655], [0.024, 8.908, 8.606], [0.727, 7.261, 6.157], [7.322, 1.73, 5.132], [8.704, 8.608, 12.884], [2.595, 4.858, 10.162], [2.476, 7.63, 16.384], [1.306, 0.767, 5.6], [0.179, 10.134, 5.895], [3.317, 8.368, 11.227], [0.671, 2.4, 7.573], [6.392, 5.931, 12.351], [3.73, 6.478, 6.424], [7.495, 7.1, 5.397], [4.979, 0.966, 9.336], [7.357, 3.101, 6.038], [0.215, 8.777, 16.323], [4.426, 5.297, 20.06], [6.696, 7.095, 23.308], [0.902, 5.496, 19.171], [8.658, 6.444, 16.843], [7.844, 1.846, 23.736], [4.121, 1.86, 19.998], [8.17, 3.597, 21.923], [1.038, 5.312, 17.103], [1.227, 1.664, 17.39], [2.594, 5.342, 23.734], [0.196, 3.593, 21.73], [0.157, 8.845, 23.689], [8.262, 10.419, 19.187], [6.209, 8.493, 17.086], [7.846, 8.844, 23.736], [8.587, 3.596, 19.155], [5.445, 3.598, 21.724], [1.516, 8.532, 17.988], [0.222, 3.342, 16.668], [4.466, 0.072, 19.025], [6.697, 3.595, 23.31], [2.6, 8.849, 23.733], [5.404, 8.847, 23.678], [4.036, 8.848, 22.203], [9.965, 1.98, 15.257], [9.288, 8.846, 22.214], [2.599, 1.846, 23.732], [2.547, 6.793, 18.876], [2.916, 3.595, 21.915], [6.868, 2.588, 19.33], [0.228, 3.576, 18.785], [8.242, 8.861, 17.656], [2.92, 7.096, 21.923], [9.302, 1.665, 20.005], [4.036, 1.847, 22.203], [6.699, 0.094, 23.31], [0.155, 1.847, 23.691], [9.287, 1.846, 22.215], [1.449, 3.594, 23.313], [5.132, 3.516, 19.407], [7.313, 5.142, 18.715], [8.169, 7.099, 21.918], [5.399, 5.346, 23.68], [1.449, 7.095, 23.314], [5.446, 7.094, 21.722], [0.198, 7.098, 21.729], [6.357, 10.202, 18.692], [2.919, 0.098, 21.916], [3.026, 3.753, 18.384], [6.862, 9.87, 15.687], [1.454, 0.095, 23.315], [8.581, 1.102, 17.502], [4.603, 7.241, 19.539], [5.258, 4.104, 17.244], [8.796, 3.748, 17.118], [5.951, 6.652, 16.316], [0.152, 5.35, 23.682], [7.592, 9.748, 13.057], [7.842, 5.348, 23.733], [4.033, 5.345, 22.205], [8.827, 3.193, 14.019], [5.403, 1.848, 23.677], [4.659, 8.8, 14.704], [9.454, 5.424, 19.992], [7.017, 4.998, 16.615], [4.395, 8.615, 17.844], [8.172, 0.095, 21.924], [0.198, 0.094, 21.734], [5.447, 0.095, 21.724], [8.458, 7.112, 18.994], [9.283, 5.349, 22.209], [5.756, 0.719, 11.857], [3.366, 5.185, 16.838], [8.241, 7.616, 11.705], [2.243, 3.334, 12.69], [1.727, 4.599, 13.864], [7.475, 4.354, 14.777], [4.307, 1.092, 17.27], [8.72, 8.724, 20.164], [2.389, 10.172, 18.782], [0.934, 1.093, 19.51], [2.991, 2.241, 17.156], [0.063, 7.252, 18.624], [6.076, 0.252, 13.933], [6.46, 7.481, 18.916], [-0.347, 6.936, 15.628], [4.058, 8.946, 20.234], [0.052, 4.334, 14.713], [2.53, 3.52, 15.802], [8.884, 0.147, 15.843], [-0.065, 10.051, 18.755], [3.053, 5.788, 14.563], [8.855, 7.837, 14.298], [2.93, 7.893, 14.441]]}, "run_times": ["melt and quench of 2 cells with the learned potential PET-MAD, 64 runs (167 atoms): 2,151 to 11,276 s each on 4 vCPUs (AMD EPYC, Intel Xeon).", "r²SCAN relaxation, 127 runs (167 atoms): 520 to 3,984 s each on 16 vCPUs (AMD EPYC, Intel Xeon).", "HSE06 single point, 4 runs (167 atoms): 663 to 1,108 s each on 16 vCPUs (AMD EPYC, Intel Xeon)."]}